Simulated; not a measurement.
{"formula": "Hf3TiO8", "space_group": "I-42m", "property": "electronic permittivity and Born charges", "method": {"name": "HSE06 perturbation theory, with the ions held, on the structure from r²SCAN", "program": "dft", "known_error": "In our tests of HSE06 on 19 crystals without moments, the electronic permittivity was typically 2% from the measured one, and at worst 35% too low."}, "notes": ["The indices and the reflectance, at normal incidence, hold well below the gap and above the vibrations, and the polarisability is by Clausius and Mossotti's relation. A single permittivity is a mean over directions, and the single index and the reflectance follow from the mean electronic permittivity. The principal indices are listed lowest first, and the birefringence is their spread.", "Tensors have x along a and y in the plane of a and b, and a Born tensor is that of the atom at its site's listed position, with a row for each direction of the field. An element's sites are numbered in the structure's order.", "The structure's stability wasn't tested in HSE06.", "The values leave out spin–orbit coupling.", "The remaining notes are on the crystal's structure and ground state.", "In a wide-gap oxide of Ti, V, Nb, Ta, Mo or W, the gap in r²SCAN is typically 0 to 15% below the measured edge of absorption, by our tests."], "caution": "The crystal's structure or ground state is in some doubt; see the notes after the results.", "values": {"electronic_permittivity": 4.59, "refractive_index": 2.14, "principal_refractive_indices": [2.069, 2.178, 2.178], "birefringence": 0.109, "reflectance_below_the_gap": 0.132, "electronic_polarisability_Å3_per_formula_unit": 17.0, "electronic_permittivity_tensor": [[4.74, 0, 0], [0, 4.74, 0], [0, 0, 4.28]], "born_charges_e": [{"site": "Hf1", "mean": 5.38, "tensor": [[5.53, 0, 0], [0, 5.53, 0], [0, 0, 5.08]]}, {"site": "Hf2", "mean": 5.29, "tensor": [[5.52, 0.3, 0], [-0.3, 5.52, 0], [0, 0, 4.83]]}, {"site": "Ti", "mean": 4.89, "tensor": [[5.26, 0, 0], [0, 5.26, 0], [0, 0, 4.15]]}, {"site": "O1", "mean": -2.63, "tensor": [[-2.73, 0.77, -0.3], [0.77, -2.73, -0.3], [-0.34, -0.34, -2.42]]}, {"site": "O2", "mean": -2.58, "tensor": [[-2.72, -0.86, 0.4], [-0.86, -2.72, 0.4], [0.36, 0.36, -2.3]]}]}, "structure": {"cell": {"a": 5.012, "c": 10.408}, "sites": [["Hf", "2a", 0, 0, 0], ["Hf", "4d", 0, 0.5, 0.25], ["Ti", "2b", 0, 0, 0.5], ["O", "8i", 0.208, 0.208, 0.1572], ["O", "8i", 0.2238, 0.2238, 0.4084]], "relaxed_in": "r²SCAN", "starting_structure": "an ordered model of a disordered alloy, made by putting other elements into a structure from the Materials Project or the Crystallography Open Database and relaxing it with the learned potential PET-OMat"}, "ground_state": {"method": "r²SCAN", "program": "dft", "energy_above_hull_meV_per_atom": 35, "magnetic_order": "none"}, "notes_on_the_results": {"notes": ["The remaining notes are on the crystal's structure and ground state.", "In a separate calculation of its elastic constants at 0 K, a strain lowered the structure's energy, so it came out mechanically unstable. These values are for it undistorted."]}, "run_times": {"this_property": ["HSE06 single point (12 atoms, 16 k-points): 9 s on 16 vCPUs (AMD EPYC).", "HSE06 DFPT permittivity and Born charges with their ground state (12 atoms, 16 k-points): 86 s on 16 vCPUs (AMD EPYC).", "Together these used 25 vCPU-minutes."]}}